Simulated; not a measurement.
{"formula": "Ti4GaSi", "space_group": "P4/mcc", "property": "electric field gradients and quadrupole couplings", "method": {"name": "r²SCAN", "program": "dft", "known_error": "In our tests on 74 crystals, 83 quadrupole couplings of various elements lay typically 10% from the measured ones, and within 25% four times in five, though small ones can be far off."}, "notes": ["The gradients are for atoms at rest. Vzz is the tensor's principal value of largest size. A coupling is the size of eQVzz/h, for the isotope's tabulated quadrupole moment Q (Stone, IAEA, INDC(NDS)-0833, 2021)."], "caution": "Some of these results are doubtful; see the notes after them.", "structure": {"cell": {"a": 6.207, "c": 4.962}, "sites": [["Ti", "8m", 0.1557, 0.3527, 0], ["Ga", "2a", 0, 0, 0.25], ["Si", "2c", 0.5, 0.5, 0.25]], "relaxed_in": "r²SCAN", "starting_structure": "a calculated one from the Alexandria database"}, "values": {"sites": {"Ti": {"Vzz_1e21_V_per_m2": 2.03, "asymmetry": 0.53, "isotope": "49Ti", "quadrupole_coupling_size_MHz": 12.1, "highest_NQR_line_MHz": 2.52}, "Ga": {"Vzz_1e21_V_per_m2": 5.53, "asymmetry": 0.0, "Vzz_axis": "along c (towards a neighbouring Ga)", "isotope": "69Ga", "quadrupole_coupling_size_MHz": 22.8, "highest_NQR_line_MHz": 11.4}, "Si": {"Vzz_1e21_V_per_m2": 4.0, "asymmetry": 0.0}}}, "ground_state": {"method": "r²SCAN", "program": "dft", "energy_above_hull_meV_per_atom": 49, "magnetic_order": "none"}, "notes_on_the_results": {"notes": ["By Löwdin's projections, Ga's p orbital along the axis of Vzz holds 0.78 electrons, and the two across it 1.03 each on average. These counts move charge from anions to cations, so they compare only between sites with like neighbours, and to about 0.03 electron. In our tests such counts followed large changes of a gradient, but not always those of about 10%.", "At Ti and Si, a coarser mesh of k-points may change the gradient by up to a quarter, or by 0.04 × 10²¹ V/m² where it is small."]}, "run_times": {"this_property": ["r²SCAN single point with electric field gradients (12 atoms, 900 k-points): 9 s on 16 vCPUs (AMD EPYC).", "r²SCAN single point with electric field gradients (12 atoms, 448 k-points): 15 s on 4 vCPUs (AMD EPYC).", "r²SCAN single point (12 atoms, 448 k-points): 21 s on 4 vCPUs (AMD EPYC).", "Together these used 4.8 vCPU-minutes."]}}